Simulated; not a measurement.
{"formula": "Ni2Mo3O8", "space_group": "P6_3mc", "property": "the gap and the moments in a hybrid functional", "method": {"name": "a hybrid functional, starting from the crystal as relaxed in r²SCAN+U (U = 2.4 eV on Ni and 2.7 eV on Mo)", "program": "dft", "settings": {"hybrid": "r2SCAN0"}, "run_in": "r²SCAN0", "as_run": ["The DFT code calculated the crystal as relaxed in r²SCAN+U, with no atom moved and in its magnetic order, in r²SCAN0, which has 25% exact exchange at every range, with the rest of exchange and correlation from r²SCAN."], "in_general": "Bands and any moments are made self-consistent in the hybrid from the ground state's magnetic order, with atoms held and without spin–orbit coupling. The less a crystal screens, the more exact exchange it needs. In our tests against 125 nonmagnetic solids' measured gaps, HSE06 was mostly nearer where PBE0 gave under 5 eV, which averaged 0.5 too wide. PBE0 was nearer above. Beyond 6.5 eV both fell short. The DFT code gives the levels and the moments, and our own scripts find the band edges among them."}, "notes": ["The DFT code calculated the crystal as relaxed in r²SCAN+U, with no atom moved and in its magnetic order, in r²SCAN0, which has 25% exact exchange at every range, with the rest of exchange and correlation from r²SCAN."], "values": {"band_gap_by_r²SCAN0_in_eV": 3.74}, "structure": {"cell": {"a": 5.745, "c": 9.937}, "sites": [["Ni", "2b", "1/3", "2/3", 0], ["Ni", "2b", "1/3", "2/3", 0.438], ["Mo", "6c", 0.1455, 0.8545, 0.7007], ["O", "2a", 0, 0, 0.0584], ["O", "2b", "1/3", "2/3", 0.8027], ["O", "6c", 0.1691, 0.8309, 0.3165], ["O", "6c", 0.4886, 0.5114, 0.5843]], "relaxed_in": "r²SCAN+U (U = 2.4 eV on Ni and 2.7 eV on Mo)", "starting_structure": "a calculated one from the Materials Cloud three-dimensional crystals database, as copied in the data set Massive Atomic Diversity"}, "notes_on_the_results": {"notes": ["Band gap (r²SCAN0): 3.74 eV, from the top of the valence bands at M in the minority spin to the bottom of the conduction bands at M in the other. The least direct gap within one spin is 3.79 eV, at M. r²SCAN+U's own gap is 2.25 eV, from M to K, and its least direct gap within one spin is 2.28 eV.", "Moments in r²SCAN0: Ni1 1.72 (1.67 before), Ni2 1.75 (1.70 before) μB, with a net moment of 4.00 μB per formula unit."]}, "run_times": {"this_calculation": ["r²SCAN0 single point with band energies (26 atoms, 48 k-points, bands at 4 k-points, spin-polarised): 7.1 min on 16 vCPUs (Intel Xeon)."]}}